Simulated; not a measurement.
{"material": "amorphous Ge₂₁S₇₉", "family": "infrared chalcogenide glasses", "design": {"base": "S", "second": "Ge", "second_percent": 21, "third": null, "third_percent": 0, "fourth": null, "fourth_percent": 0}, "nominal_atomic_percent": {"Ge": 21.0, "S": 79.0}, "method": "One cell of this glass, which learned potentials quenched from the melt and DFT then relaxed. One cell's values scatter about the glass's. The melts were cooled under a load, which was chosen to bring six trial glasses near their measured densities. So fast a quench leaves more disorder than a real glass has, and the composition may really crystallise or unmix. VASP then calculated the cells in r²SCAN+rVV10 at one k-point, without spin. A learned potential proposes how the ions follow a strain or a field, and directions in which it slides are pinned. That can leave one cell's modulus a fifth too high. The moduli are Voigt's averages, an upper bound. Neighbours are counted within 0.4 Å of the sum of their covalent radii but not across four-membered rings, and their means are over the atoms. The mean bond length averages each kind of bond's median. The formation energy is from the elements' crystals and molecules, with no correction. The electrons' responses are plain r²SCAN's. The spectrum is of independent electrons on a finer mesh, with the empty bands raised by HSE06's shift. Tauc's line is fitted where α is 100,000 to 400,000 per cm. The index is at 1550 nm, from that spectrum alone. The index leaves out the defects' absorption, below the Tauc gap or under 0.25 eV in r²SCAN. A nearly gapless cell's index can be a fifth from the others'.", "check_against_measurements": {"summary": "Against measurements on chalcogenide films and glasses, this method's mean error, and its root-mean-square error in a change, were: density 3% low and 4% (32 cases, and 1 with no value); Young's modulus 14% low and 20% (32 cases); index 7% high and 11% (18 cases); dielectric constant κ 4% high and 24% (8 cases, and 2 with no value); Tauc gap 22% low and 29% (27 cases). Over amorphous materials of all sorts, they were 1% high and 2% for 50 bond lengths, and 1% high and 13% for 53 coordination numbers. Between like materials the Tauc gap did no better than predicting no change. There were too few cases to judge dielectric constant κ. No formation energy or thermal conductivity was compared.", "properties": {"density": {"bar": "met", "least_change_taken_as_resolved": "10%"}, "Young's modulus": {"bar": "missed, with an error in a change of 20%, against a bar of 13% and 44% for predicting no change", "least_change_taken_as_resolved": "22%"}, "refractive index": {"bar": "missed, with an error in a change of 11%, against a bar of 3.5% and 22% for predicting no change", "least_change_taken_as_resolved": "13%"}, "mean bond length": {"bar": "missed, with an error in a change of 2.7% among films, against a bar of 2% and 22% for predicting no change", "least_change_taken_as_resolved": "4%"}, "mean coordination number": {"bar": "missed, with an error in a change of 13% (15% among films), against a bar of 10% and 69% for predicting no change", "least_change_taken_as_resolved": "17%"}}, "failed": {"Tauc gap, between like materials": "an error in a change of 29%, against a bar of 9% and 24% for predicting no change"}}, "atoms_in_the_cell": {"Ge": 21, "S": 79}, "density_g_per_cm3": 2.433, "youngs_modulus_gpa": 11.536, "mean_coordination": 2.42, "mean_bond_length_angstrom": 2.182, "formation_energy_ev_per_atom": -0.151, "static_dielectric_constant": 5.332, "refractive_index": 2.046, "bulk_modulus_gpa": 9.156, "shear_modulus_gpa": 4.471, "electronic_dielectric_constant": 4.258, "hse06_gap_between_levels_at_gamma_ev": 2.952, "failures": [], "structure_from_the_learned_potential": {"cubic_cell_side_angstrom": 13.947, "positions_angstrom": {"Ge": [[7.547, 11.753, 4.704], [13.661, 3.231, 10.56], [8.633, 2.306, 8.049], [12.214, 6.164, 9.576], [1.102, 0.031, 11.38], [9.649, 5.488, 7.343], [9.89, 12.794, 0.321], [12.647, 0.596, 4.935], [11.573, 2.894, 6.315], [8.241, 1.925, 0.765], [6.065, 0.286, 6.388], [13.43, 10.021, 13.266], [11.187, 7.74, 12.514], [2.707, 5.322, 6.716], [4.6, 7.41, 12.984], [6.412, 12.867, 13.795], [10.785, 11.474, 5.545], [0.227, 2.362, 13.617], [1.54, 11.172, 10.677], [0.389, 8.115, 7.212], [3.908, 2.028, 7.97]], "S": [[6.109, 13.405, 4.333], [2.242, 5.823, 3.581], [1.286, 4.74, 5.05], [8.103, 0.291, 7.254], [13.431, 8.277, 0.766], [0.878, 10.323, 7.319], [8.488, 8.993, 13.204], [12.447, 8.056, 8.444], [2.262, 11.101, 2.22], [5.27, 2.344, 6.249], [12.704, 6.342, 11.729], [8.019, 4.057, 6.824], [13.665, 2.095, 6.247], [13.635, 4.625, 8.842], [6.178, 8.587, 10.375], [13.604, 12.342, 10.795], [9.065, 7.473, 11.91], [11.623, 2.816, 11.408], [2.631, 6.596, 13.733], [10.834, 2.068, 8.234], [3.406, 4.787, 0.455], [6.862, 7.268, 7.421], [8.008, 11.77, 0.946], [1.079, 1.742, 2.823], [6.913, 1.009, 13.194], [6.108, 3.234, 10.109], [5.986, 5.633, 12.83], [10.784, 1.766, 4.561], [7.726, 10.763, 6.744], [4.564, 13.167, 1.07], [7.279, 4.669, 2.292], [5.746, 8.935, 4.555], [7.348, 2.656, 2.74], [2.796, 9.342, 3.14], [10.028, 0.79, 1.398], [2.983, 12.824, 11.051], [8.858, 7.554, 6.943], [5.508, 8.821, 0.528], [13.184, 12.007, 0.359], [11.263, 9.549, 4.465], [0.889, 3.994, 12.286], [13.934, 3.121, 1.771], [0.762, 1.472, 9.716], [7.408, 8.07, 0.725], [4.485, 4.21, 12.767], [2.229, 7.108, 7.973], [11.711, 9.804, 11.887], [11.473, 11.564, 1.39], [11.461, 7.689, 0.791], [2.902, 0.094, 7.387], [6.655, 6.816, 9.393], [2.813, 3.895, 8.417], [4.093, 4.961, 3.762], [13.887, 0.077, 3.127], [9.142, 11.735, 11.024], [2.341, 10.311, 8.744], [8.878, 3.835, 13.678], [13.86, 7.683, 5.048], [3.328, 11.571, 0.545], [9.507, 12.55, 4.099], [3.9, 9.787, 4.826], [1.577, 0.621, 13.493], [10.163, 13.179, 12.056], [9.599, 11.275, 7.433], [4.637, 12.962, 7.614], [4.636, 5.736, 5.583], [9.137, 4.904, 1.472], [6.899, 10.102, 3.336], [10.121, 5.428, 9.541], [7.293, 12.477, 10.558], [13.323, 9.534, 4.399], [4.23, 8.349, 10.969], [4.889, 1.579, 9.955], [12.562, 12.651, 6.14], [1.467, 9.639, 12.317], [11.442, 5.108, 6.058], [12.363, 1.397, 12.679], [5.973, 11.705, 11.916], [8.022, 2.549, 10.207]]}}, "structure_relaxed_by_dft": {"cubic_cell_side_angstrom": 14.044, "positions_angstrom": {"Ge": [[7.528, 11.878, 4.729], [13.779, 3.237, 10.69], [8.713, 2.318, 8.155], [12.309, 6.159, 9.698], [1.155, 0.023, 11.446], [9.768, 5.487, 7.502], [9.955, 12.882, 0.293], [12.65, 0.559, 4.965], [11.635, 2.858, 6.41], [8.286, 1.905, 0.73], [6.115, 0.362, 6.473], [13.517, 10.119, 13.32], [11.267, 7.824, 12.56], [2.686, 5.383, 6.796], [4.675, 7.49, 13.057], [6.441, 12.926, 13.869], [10.805, 11.528, 5.542], [0.318, 2.323, 13.73], [1.56, 11.233, 10.743], [0.35, 8.153, 7.304], [3.936, 2.086, 8.091]], "S": [[6.108, 13.576, 4.41], [2.316, 5.851, 3.625], [1.361, 4.729, 5.087], [8.176, 0.326, 7.302], [13.483, 8.39, 0.747], [0.795, 10.379, 7.427], [8.58, 9.145, 13.198], [12.47, 8.026, 8.503], [2.196, 11.014, 1.96], [5.338, 2.441, 6.395], [12.803, 6.388, 11.846], [8.1, 4.095, 6.963], [13.722, 2.042, 6.259], [13.734, 4.624, 8.957], [6.274, 8.63, 10.469], [13.737, 12.432, 10.867], [9.146, 7.61, 11.902], [11.766, 2.773, 11.578], [2.704, 6.658, 13.791], [10.919, 2.055, 8.356], [3.523, 4.889, 0.491], [7.015, 7.328, 7.484], [8.075, 11.855, 0.912], [1.054, 1.577, 2.854], [6.9, 0.982, 13.285], [6.17, 3.285, 10.207], [6.079, 5.735, 12.903], [10.769, 1.741, 4.679], [7.745, 10.831, 6.736], [4.618, 13.048, 1.12], [7.348, 4.678, 2.196], [5.572, 9.184, 4.679], [7.451, 2.674, 2.704], [2.742, 9.317, 3.0], [10.079, 0.774, 1.395], [3.029, 12.881, 11.102], [9.034, 7.592, 7.153], [5.64, 8.912, 0.484], [13.265, 12.113, 0.323], [11.367, 9.643, 4.417], [0.942, 3.991, 12.418], [0.135, 3.07, 1.799], [0.792, 1.493, 9.806], [7.564, 8.236, 0.669], [4.607, 4.276, 12.932], [2.156, 7.13, 8.118], [11.834, 9.887, 11.903], [11.554, 11.651, 1.343], [11.502, 7.819, 0.749], [2.981, 0.127, 7.496], [6.669, 6.853, 9.427], [2.798, 3.943, 8.498], [4.213, 5.182, 3.872], [13.805, 0.02, 3.1], [9.224, 11.865, 11.068], [2.314, 10.375, 8.787], [8.87, 3.78, 13.654], [13.955, 7.747, 5.127], [3.372, 11.523, 0.387], [9.525, 12.578, 4.063], [3.681, 9.958, 4.722], [1.688, 0.587, 13.554], [10.238, 13.291, 12.133], [9.599, 11.374, 7.43], [4.742, 13.143, 7.77], [4.616, 5.947, 5.747], [9.163, 4.921, 1.31], [6.757, 10.25, 3.385], [10.223, 5.375, 9.698], [7.37, 12.633, 10.66], [13.419, 9.6, 4.468], [4.315, 8.479, 11.037], [4.867, 1.697, 10.118], [12.582, 12.702, 6.174], [1.468, 9.685, 12.378], [11.53, 5.08, 6.177], [12.557, 1.327, 12.785], [6.055, 11.77, 11.968], [8.057, 2.524, 10.304]]}}, "run_times": ["melt and quench on a learned NEP in LAMMPS, and an anneal on PET-MAD-S 1.6, 6 runs (100 atoms): 1,115 to 1,192 s each on 4 vCPUs (AMD EPYC).", "r²SCAN+rVV10 relaxation in VASP, 6 runs (100 atoms): 334 to 963 s each on 16 vCPUs (AMD EPYC, Intel Xeon).", "r²SCAN response to a field in VASP, 4 runs (100 atoms): 1,026 to 2,479 s each on 16 vCPUs (AMD EPYC, Intel Xeon).", "r²SCAN+rVV10 force constants in VASP, 4 runs (100 atoms): 378 to 603 s each on 16 vCPUs (AMD EPYC, Intel Xeon).", "r²SCAN+rVV10 elastic constants in VASP, with no result: 772 s on 16 vCPUs (Intel Xeon).", "HSE06 levels in VASP, 4 runs (100 atoms): 124 to 164 s each on 16 vCPUs (AMD EPYC, Intel Xeon).", "r²SCAN optical spectrum in VASP, 4 runs (100 atoms): 409 to 645 s each on 16 vCPUs (AMD EPYC, Intel Xeon).", "r²SCAN+rVV10 elastic constants in VASP, 5 runs (100 atoms): 797 to 1,069 s each on 16 vCPUs (AMD EPYC, Intel Xeon)."]}